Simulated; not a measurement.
{"formula": "LaSBr", "space_group": "P2_1/c", "property": "band gap", "method": {"name": "HSE06, without phonons or spin–orbit coupling, but for the values that name the coupling", "program": "dft", "known_error": "In our tests on 150 semiconductors to which it gave 1 to 4 eV, HSE06 missed the measured gap by 0.3 eV on average, and was up to about 1 eV too narrow in ionic ones."}, "notes": ["HSE06's band edges were sought on its k-mesh, at points where the ground state's bands lie at or near their edges, and where its own levels pointed to a narrower gap. So a place that symmetry doesn't fix is usually taken from those bands, and is only rough.", "Coordinates of k are in the reciprocal axes of the conventional cell."], "values": {"band_gap_eV": 3.64, "gap_type": "indirect", "valence_top_at": "near k = (0.5, 0.27, 0)", "conduction_bottom_at": "Γ", "least_direct_gap_eV": 3.71, "least_direct_gap_at": "zone-boundary point k = (0.5, 0, 0)", "band_gap_with_spin_orbit_eV": 3.64}, "structure": {"cell": {"a": 7.112, "b": 7.191, "c": 6.985, "beta": 98.98}, "sites": [["La", "4e", 0.185, 0.0334, 0.2876], ["S", "4e", 0.0498, 0.7418, 0.5074], ["Br", "4e", 0.4099, 0.1067, 0.7215]], "relaxed_in": "r²SCAN+rVV10", "starting_structure": "a calculated one from the Open Quantum Materials Database"}, "ground_state": {"method": "r²SCAN+rVV10", "program": "dft", "energy_above_hull_meV_per_atom": 0, "band_gap_eV": 3.03, "magnetic_order": "none"}, "notes_on_the_results": {"notes": ["Spin–orbit coupling doesn't change the gap in r²SCAN on this structure, and so is taken not to change HSE06's."]}, "run_times": {"this_property": ["HSE06 single point with band energies (12 atoms, 3×3×3 k-mesh, bands at 10 k-points): 49 s on 16 vCPUs (Intel Xeon).", "r²SCAN single point, 2 runs (12 atoms): 11 s (36 k-points) and 23 s (120 k-points) on 4 vCPUs (Intel Xeon).", "r²SCAN single point with band energies (12 atoms, 36 k-points, bands at 89 k-points): 6 s on 16 vCPUs (AMD EPYC).", "r²SCAN single point with band energies (12 atoms, 36 k-points, bands at 38 k-points): 22 s on 4 vCPUs (Intel Xeon).", "r²SCAN+SOC single point with band energies (12 atoms, 36 k-points, with a search for the band edges over many further k-points): 28 s on 16 vCPUs (Intel Xeon).", "Together these used 26 vCPU-minutes.", "Of these, the runs added for a study of the band edges with spin–orbit coupling (methods run: r²SCAN, r²SCAN+SOC) used 13 vCPU-minutes.", "A calculation may also rest on runs that weren't added for it."]}}